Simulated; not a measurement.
{"formula": "MgNiIrGa", "space_group": "F-43m", "property": "magnetic ground state among collinear orders", "method": {"name": "r²SCAN", "program": "dft", "known_error": "On metals of V to Ni other than oxides and halides in our tests, it told rightly whether a magnet has a net moment or is an antiferromagnet in 82 of 96, made strong magnets' net moments 14% too large on average, and gave moments to 13 of 22 that have no magnetic order. Its competing phases and elements may have used any of our builds. Put on one zero, their energies agreed within 0.13 meV per atom in nine of ten, but about one magnetic run in fifty ended in another state."}, "notes": ["The moments are spins alone, and a site's is that within a sphere whose radius is about 0.4 of its atom's shortest bond.", "The values with spin–orbit coupling rest on a further run, with no atom moved and the spins started along c. All the others leave it out.", "The polarisation is averaged over about 0.1 eV.", "Moments that are too large can reverse the polarisation's sign, as they do in iron.", "In our tests r²SCAN made most magnetic metals' net moments too large, a few by over half. A weak moment can be several times too large, and even a large one may not be real."], "caution": "Some of these results are doubtful; see the notes after them.", "structure": {"cell": {"a": 5.991}, "sites": [["Mg", "4a", 0, 0, 0], ["Ni", "4c", 0.25, 0.25, 0.25], ["Ir", "4d", 0.75, 0.75, 0.75], ["Ga", "4b", 0.5, 0.5, 0.5]], "relaxed_in": "r²SCAN", "starting_structure": "a calculated one from the Alexandria database"}, "values": {"magnetic_order": "ferromagnetic", "kind_of_order_is_decided_in_this_method": true, "net_moment_μB_per_formula_unit": 0.31, "magnetisation_T": 0.068, "site_moments_μB": {"Ni": 0.3, "Ir": 0.07}, "spin_polarisation_at_fermi_level_percent": 30, "with_spin_orbit": {"sizes_of_spin_moments_μB": {"Ni": 0.31}, "net_spin_moment_μB_per_formula_unit": 0.32}, "without_it_on_the_same_k_points": {"sizes_of_spin_moments_μB": {"Ni": 0.32}, "net_spin_moment_μB_per_formula_unit": 0.33}, "list_of_orders": [{"order": "no moments", "energy_meV_per_magnetic_atom": -2.0}, {"order": "parallel spins", "energy_meV_per_magnetic_atom": 0}, {"order": "spins opposed in 2/3 of the Ni–Ni pairs at 4.24 Å", "energy_meV_per_magnetic_atom": 1.5}]}, "ground_state": {"method": "r²SCAN", "program": "dft", "energy_above_hull_meV_per_atom": 35}, "notes_on_the_results": {"notes": ["By their coarse meshes of k-points, the list's energies can be several meV off.", "DFT often gives a metal weak moments that the real one lacks, so this one's may not be real.", "This is the lowest state found from four collinear starts. The list's distances and energies, per Ni, are from rougher runs with fewer k-points, on the structure relaxed from parallel spins. With the two compared states relaxed and with the full k-points, the best other state lies 6.1 meV per Ni higher."]}}